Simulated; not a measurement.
{"formula": "CsK2Sc(PO4)2", "space_group": "P-3m1", "property": "band gap", "method": {"name": "HSE06, without phonons or spin–orbit coupling, but for the values that name the coupling", "program": "dft"}, "values": {"band_gap_eV": 6.15, "gap_type": "indirect", "valence_top_at": "A", "conduction_bottom_at": "Γ", "least_direct_gap_eV": 6.28, "least_direct_gap_at": "A", "band_gap_with_spin_orbit_eV": 6.14}, "structure": {"cell": {"a": 5.507, "c": 7.863}, "sites": [["Cs", "1a", 0, 0, 0], ["K", "2d", "1/3", "2/3", 0.2563], ["Sc", "1b", 0, 0, 0.5], ["P", "2d", "1/3", "2/3", 0.7201], ["O", "2d", "1/3", "2/3", 0.9125], ["O", "6i", 0.1807, 0.8193, 0.6519]], "relaxed_in": "r²SCAN", "starting_structure": "a measured one from the Crystallography Open Database"}, "ground_state": {"method": "r²SCAN", "program": "dft", "energy_above_hull_meV_per_atom": 0, "band_gap_eV": 4.76, "magnetic_order": "none"}, "notes_on_the_results": {"notes": ["The gap with spin–orbit coupling is HSE06's, less the 0.01 eV that the coupling takes from the gap in r²SCAN on this structure."], "on_the_method": {"known_error": "In our tests on 19 crystals other than halides to which it gave over 6 eV, HSE06 missed the measured gap, mostly an edge of absorption, by 0.65 eV on average, and was usually too narrow."}}, "run_times": {"this_property": ["HSE06 single point with band energies (14 atoms, 36 k-points, bands at 3 k-points): 20 s on 16 vCPUs (AMD EPYC).", "r²SCAN+SOC single point with band energies (14 atoms, 48 k-points, with a search for the band edges over many further k-points): 6 s on 16 vCPUs (AMD EPYC).", "Together these used 6.9 vCPU-minutes.", "Of these, the runs added for a study of the band edges with spin–orbit coupling (methods run: r²SCAN+SOC) used 96 vCPU-seconds.", "A calculation may also rest on runs that weren't added for it."]}}